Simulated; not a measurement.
{"formula": "Cd(BF4)Br", "space_group": "C2/m", "property": "spin–orbit splittings at the band edges", "method": {"name": "r²SCAN with spin–orbit coupling", "program": "dft", "known_error": "In our tests on 11 semiconductors with no atom heavier than tellurium, r²SCAN's split-off energies were typically 5% under the measured ones (in Carrier and Wei, arXiv:cond-mat/0403409), while its gaps are usually too narrow, and its spin splittings have had only one test against measurement (Sakano et al., arXiv:1205.3005)."}, "notes": ["The bands, and so the gap, were made self-consistent with spin–orbit coupling, with no atom moved.", "The crystal has an inversion, which with time reversal keeps every level twofold, so no band's spins are split.", "The remaining notes are on the crystal's structure and ground state.", "The gap of a halide in r²SCAN+rVV10 is typically 25 to 35% too narrow, by our tests."], "caution": "The crystal's structure or ground state is in some doubt; see the notes after the results.", "structure": {"cell": {"a": 9.948, "b": 6.842, "c": 7.531, "beta": 118.66}, "sites": [["Cd", "4i", 0.192, 0, 0.1809], ["B", "4i", 0.4019, 0, 0.7082], ["Br", "4i", 0.0692, 0, 0.794], ["F", "4i", 0.3664, 0, 0.5013], ["F", "4i", 0.4386, 0, 0.1741], ["F", "8j", 0.1625, 0.334, 0.2552]], "relaxed_in": "r²SCAN+rVV10", "starting_structure": "a calculated one from the Alexandria database"}, "values": {"r²SCAN_gap_without_the_coupling_eV": 3.9, "r²SCAN_gap_with_the_coupling_eV": 3.82, "valence_top_at": "Γ", "conduction_bottom_at": "Γ", "valence_spin_splitting_meV": 0, "valence_spin_splitting_coefficient_α_eV_Å": 0, "conduction_spin_splitting_meV": 0, "conduction_spin_splitting_coefficient_α_eV_Å": 0}, "ground_state": {"method": "r²SCAN+rVV10", "program": "dft", "energy_above_hull_meV_per_atom": 66, "magnetic_order": "none"}, "notes_on_the_results": {"notes": ["Without the coupling, neither edge is a threefold level that lies clear of the other bands, so no split-off energy is given.", "The remaining notes are on the crystal's structure and ground state.", "The crystal's relaxation moved far from the starting structure.", "The crystal's strongest bonds, judged by their lengths, formed layers before its relaxation, and now form a three-dimensional network.", "Started from a learned potential's guess instead, DFT relaxes the crystal into another form, with space group C2/m and 17.46 Å³ per atom, which is 4 meV per atom lower."]}, "run_times": {"this_property": ["r²SCAN single point, 2 runs (14 atoms): 12 s (45 k-points) and 24 s (180 k-points) on 4 vCPUs (Intel Xeon).", "r²SCAN single point with band energies (14 atoms, 45 k-points, bands at 107 k-points): 5 s on 16 vCPUs (AMD EPYC).", "r²SCAN single point with band energies (14 atoms, 45 k-points, bands at 36 k-points): 16 s on 4 vCPUs (Intel Xeon).", "r²SCAN+SOC single point with band energies (14 atoms, 45 k-points, with a search for the band edges over many further k-points): 12 s on 16 vCPUs (Intel Xeon).", "Together these used 8.0 vCPU-minutes."]}}